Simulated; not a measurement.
{"formula": "Rb3Nd2BiSe6", "space_group": "C2/m", "property": "refractive index and optical absorption", "method": {"name": "r²SCAN+rVV10 by independent particles, moved to HSE06's gap, without excitons, local fields, phonons or spin–orbit coupling", "program": "our DFT code", "known_error": "We have no test with 4f electrons held in the core, and in our tests on 54 other crystals with direct gaps over 1.2 eV, it missed the refractive index measured below the gap by 3% on average."}, "notes": ["The onsets share the error of HSE06's gap. In our tests on 56 compounds of Tl, Pb or Bi, HSE06 without spin–orbit coupling missed the measured gap by 0.5 eV on average, and was usually too wide.", "Coordinates of k are in the reciprocal axes of the conventional cell.", "The remaining notes are on the crystal's structure and ground state.", "Nd is calculated as trivalent, with its 4f electrons held in the core, so their moment and levels are left out. Its PAW file is pslibrary's, regenerated with an added f projector that was set by agreement with VASP.", "Without spin–orbit coupling, the gap in r²SCAN+rVV10 of a compound of Pb, Bi or Po can be far wider than the real one, as it is in PbTe and Bi₂Te₃."], "structure": {"cell": {"a": 7.49, "b": 12.973, "c": 8.293, "beta": 107.52}, "sites": [["Rb", "2a", 0, 0, 0], ["Rb", "4g", 0, 0.3339, 0], ["Nd", "4h", 0, 0.1667, 0.5], ["Bi", "2d", 0, 0.5, 0.5], ["Se", "4i", 0.2352, 0, 0.7039], ["Se", "8j", 0.2344, 0.3336, 0.7041]], "relaxed_in": "r²SCAN+rVV10", "starting_structure": "a calculated one from the Alexandria database"}, "values": {"refractive_index_at_long_wavelengths": 2.45, "electronic_permittivity": 6.01, "refractive_index_at_589_nm": 2.65, "refractive_index_at_589_nm_by_polarisation": {"perpendicular to the ab plane": 2.49, "along b": 2.73, "along a": 2.73}, "birefringence_at_long_wavelengths": 0.169, "birefringence_at_589_nm": 0.241, "abbe_number": 8.9, "onset_of_direct_absorption_at_1_per_μm_eV": 3.38, "onset_above_band_gap_eV": 0.27, "onset_of_direct_absorption_at_10_per_μm_eV": 3.48, "direct_absorption_at_589_nm_per_μm": 0, "efficiency_of_an_ideal_solar_cell_0.5_μm_thick_by_direct_absorption_percent": 1.6}, "ground_state": {"method": "r²SCAN+rVV10", "program": "our DFT code", "energy_above_hull_meV_per_atom": 0, "magnetic_order_without_4f_moments": "none"}, "notes_on_the_results": {"notes": ["Every transition is moved up by 0.45 eV, which makes the least direct gap 3.38 eV, as in HSE06. The band gap in HSE06 is 3.10 eV, and without phonons nothing is absorbed between the two.", "The transition across r²SCAN+rVV10's least direct gap, at a point near k = (0.37, 0.35, −0.44), is weak: its Kane energy 2|p|²/m is 0.64 eV, as a mean over polarisations. The first transition at that point whose mean Kane energy is 1 eV or more lies 0.40 eV higher.", "Some polarisation reaches 1 per μm at 3.38 eV, and at 3.51 eV all of them do, a spread of 0.14 eV. The first polarisation lies along a and the last perpendicular to the ab plane, 90° apart.", "Up to 10 eV, the mean ε₂, smoothed by 0.1 eV, has peaks of 13 at 4.4 eV and 7.2 at 6.3 eV.", "Sunlight (AM1.5G) offers 1.3 mA/cm² above the band gap of 3.10 eV, of which a film 500 nm thick on a mirror, with no reflection at its front, absorbs 0.6 by direct transitions. With only the radiative loss of a perfect absorber with that gap, a film's efficiency would be 1.6%.", "With Bi, spin–orbit coupling could lower the edge by anything from almost nothing to about 1.2 eV, and no value from this spectrum is corrected for that. If p, d or f levels of Bi form a band edge, spin–orbit coupling mixes them, which can brighten a weak or forbidden transition, though not one that parity forbids, and can shrink the spread between polarisations. The 4f electrons of Nd are held in the core, so every transition from or to them is missing, and the real crystal can absorb light below these onsets."]}, "run_times": {"this_property": ["Our DFT code, HSE06 single point with band energies (12 atoms, 3×3×3 k-mesh, bands at 8 k-points): 3.7 min on 16 vCPUs (Intel Xeon).", "Our DFT code, r²SCAN+rVV10 single point with independent-particle optics (12 atoms, 45 k-points, 157 bands, k·p interpolation between the k-points): 67 s on 4 vCPUs (Intel Xeon).", "Our DFT code, r²SCAN+rVV10 single point with independent-particle optics (12 atoms, 45 k-points, 1 k-point for the optics, 38 empty bands): 33 s on 4 vCPUs (Intel Xeon).", "Together these used 65 vCPU-minutes."]}}